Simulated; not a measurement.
{"formula": "BeBrF", "space_group": "P2_1/c", "property": "relaxed structure and formation energy", "method": {"name": "r²SCAN+rVV10", "program": "dft", "known_error": "On layered crystals in our tests, it missed measured formation enthalpies by 0.08 eV per atom and volumes by 1.9% on average; but in 131 F-rich crystals, r²SCAN+rVV10, mostly without a U, made every volume smaller than the measured one, by 6% on average. Its competing phases and elements may have used any of our builds. Put on one zero, their energies agreed within 0.13 meV per atom in nine of ten, but about one magnetic run in fifty ended in another state."}, "notes": ["A learned potential took the relaxation's first steps, and DFT finished it. No distortion of lower symmetry was looked for, except any that an order of spins or orbitals brings, so the crystal may be unstable against one.", "The hull is built from a list of measured and predicted phases of these elements, in the same method. Most of those were relaxed by a learned potential and then loosely by DFT, which in a few left the potential's cell as it was.", "The formation energy is relative to hcp Be, solid Br₂ and F₂ molecules.", "Our list of phases has no other structure of this formula, so none was compared.", "The gap of a halide in r²SCAN+rVV10 is typically 25 to 35% too narrow, by our tests."], "structure": {"cell": {"a": 7.114, "b": 4.713, "c": 6.98, "beta": 103.96}, "sites": [["Be", "4e", 0.1241, 0.1687, 0.2812], ["Br", "4e", 0.3108, 0.2573, 0.0781], ["F", "4e", 0.0568, 0.6421, 0.7604]], "relaxed_in": "r²SCAN+rVV10", "before_relaxation": {"source": "a calculated one from the Alexandria database", "space_group": "P2_1/c", "cell": {"a": 7.794, "b": 4.957, "c": 7.013, "beta": 103.06}, "sites": [["Be", "4e", 0.1166, 0.2041, 0.2796], ["Br", "4e", 0.2928, 0.2478, 0.0734], ["F", "4e", 0.032, 0.5814, 0.7592]]}}, "values": {"formation_energy_eV_per_atom": -2.317, "energy_above_hull_meV_per_atom": 14, "cohesive_energy_eV_per_atom": 4.4, "band_gap_eV": 6.13, "gap_is_direct": true, "least_direct_gap_eV": 6.13, "density_g_per_cm3": 3.16, "volume_Å3_per_atom": 18.93, "magnetic_order": "none", "dimensions_of_bonding": 2, "is_polar": false, "nearest_neighbours_Å": {"Be–F": 1.53, "Be–Br": 2.2}, "neighbours": {"Be": "2 F at 1.53 and 1.54 Å (108° apart) and 2 Br at 2.20 Å [BeF₂Br₂ tetrahedron, angles 105 to 112°]", "Br": "2 Be at 2.20 Å (108° apart)", "F": "2 Be at 1.53 and 1.54 Å (143° apart)"}, "shortest_distances_of_other_pairs_Å": {"Be–Be": 2.91}, "lowest_mixture_of_other_formulas": [{"formula": "BeBr2", "space_group": "Ibam", "share_of_atoms": 0.5, "formation_energy_eV_per_atom": -1.137, "structure_is_from": "the Materials Project"}, {"formula": "BeF2", "space_group": "P3_121", "share_of_atoms": 0.5, "formation_energy_eV_per_atom": -3.525, "structure_is_from": "the Materials Project"}], "energy_above_that_mixture_meV_per_atom": 14}, "notes_on_the_results": {"notes": ["Through its 2 Br and 2 F, Be shares corners with 4 Be (Be–F/Br–Be 108 to 143°).", "The strongest bonds, judged by their lengths, form layers, and the shortest contact between those is Br–Br at 3.88 Å.", "No moments survive from a start with parallel spins.", "The band gap is direct, at Γ. The valence bands are as high at a point near k = (0.27, 0, −0.04), to within 0.01 eV. Here k is in the reciprocal axes of the conventional cell."]}, "run_times": {"relaxation_and_ground_state": ["The learned potential PET-MAD, first guess at the structure, which DFT may not use (12 atoms): 18 s on 4 vCPUs (AMD EPYC).", "r²SCAN+rVV10 single point (12 atoms, 36 k-points, spin-polarised): 9 s on 4 vCPUs (AMD EPYC).", "r²SCAN+rVV10 relaxation, 2 runs (12 atoms): 6 s (36 k-points, 8 steps) and 14 s (168 k-points, 2 steps) on 16 vCPUs.", "r²SCAN+rVV10 single point with band energies (12 atoms, 50 k-points, bands at 99 k-points): 5 s on 16 vCPUs (AMD EPYC).", "r²SCAN+rVV10 single point with band energies (12 atoms, 50 k-points, bands at 21 k-points): 7 s on 4 vCPUs (AMD EPYC).", "Together these used 8.9 vCPU-minutes."]}}